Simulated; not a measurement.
{"formula": "IrCu6Zn10", "space_group": "P-31m", "property": "plasma frequency and Fermi velocity", "method": {"name": "r²SCAN", "program": "The DFT code and BoltzTraP2 26.3.1", "known_error": "In our tests on 28 metals, its plasma frequencies missed the measured ones by 13% in the median and were mostly too high, most of all in the magnets Fe and FeSn, at 1.7 and 2.6 times the measured."}, "notes": ["BoltzTraP2 interpolated the bands from 5324 irreducible k-points. The sums over the Fermi surface are at 300 K, without spin–orbit coupling. The plasma frequency is Drude's, unscreened. All electrons are taken to have one mean free path λ, which isn't calculated. Correlations that make electrons heavier are left out."], "values": {"plasma_frequency_eV": 5.46, "rms_fermi_velocity_1e5_m_per_s": 6.97, "resistivity_times_mean_free_path_1e-16_ohm_m2": 12.1, "lowest_plasma_frequency_eV": 5.18, "highest_plasma_frequency_eV": 5.98, "resistivity_times_mean_free_path_along_best_axis_1e-16_ohm_m2": 10.1, "resistivity_times_mean_free_path_along_worst_axis_1e-16_ohm_m2": 13.4}, "structure": {"cell": {"a": 7.158, "c": 5.042}, "sites": [["Ir", "1a", 0, 0, 0], ["Cu", "6k", 0.362, 0, 0.1811], ["Zn", "2c", "1/3", "2/3", 0], ["Zn", "2d", "1/3", "2/3", 0.5], ["Zn", "6k", 0.2869, 0, 0.6796]], "relaxed_in": "r²SCAN", "starting_structure": "a calculated one from the Alexandria database"}, "ground_state": {"method": "r²SCAN", "program": "dft", "energy_above_hull_meV_per_atom": 102, "magnetic_order": "none"}, "notes_on_the_results": {"notes": ["The plasma frequency is 5.18 eV in the ab plane and 5.98 along c, with a root mean square of 5.46. On their own k-mesh, these sums have 0.31 states per eV and atom at the Fermi level.", "The resistivity times λ is 13.4 × 10⁻¹⁶ Ω m² in the ab plane and 10.1 along c, with a harmonic mean of 12.1."]}, "run_times": {"this_property": ["r²SCAN single point with band energies, 18 runs (17 atoms, 288 k-points): from 14 s (bands at 44 k-points) to 97 s (bands at 888 k-points) on 16 vCPUs, summing to 16 min.", "BoltzTraP2, band interpolation and Boltzmann transport, 5 runs (17 atoms, 6 bands): from 8 s (44 irreducible k-points) to 34 s (1,963 irreducible k-points) on 4 vCPUs (Intel Xeon), summing to 76 s.", "BoltzTraP2, band interpolation and Boltzmann transport (17 atoms, 6 bands, 5,324 irreducible k-points): 1.7 min on 32 vCPUs (AMD EPYC).", "Together these used 5.3 vCPU-hours."]}}